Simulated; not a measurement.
{"what": "One F atom of 25 eV hits a rearranged form of amorphous SiO₂ with F, along the normal, as an ion from a plasma would", "aimed_at": "a point 0.1 Å from the highest Si atom", "series": "Other records change one of the energy, the projectile, the angle, the aim and the surface.", "method": "Born–Oppenheimer dynamics on r²SCAN forces from plane-wave PAW DFT in VASP, at a cutoff of 400 eV, with the PAW files O_GW_new, Si_GW, H_GW and F_GW_new, the Γ point, Gaussian smearing of 0.08 eV and no dipole correction. Our script moved the atoms by velocity Verlet, with a varying time step. The slab was relaxed in r²SCAN, to forces of 0.12 eV/Å, and starts at rest, with no thermal or zero-point motion. The F arrives as a neutral atom with 25 eV far from the surface, and stands for an ion that has been neutralised on its way in. It starts spin-polarised, and the total spin is free to change. The atoms at the slab's back are on weak springs, with friction and a mass of at least 16 daltons, so that they take up the shock as a deep solid would. Atoms over 6.8 Å to the side of the first contact have a weaker friction, which takes up what would have spread sideways, unless the projectile has touched them or they're off their sites. Spin-polarised states are tried as atoms come loose. They're also tried every 70 steps while a bond is broken. From 74 fs on, up to 32 more trials come every four steps while a recoil of B, C, N, O, S, Se, Mo or W that has been torn from its bonds has no moment, or has come back with a high spin (when a lower one is tried), and up to 20 of them every ten steps while a bond is broken and there's no spin. A torn recoil counts as loose. If a trial's state is lower, and the atom or group that gains the moment is loose, that gets the difference back as motion, having been pulled back by too high a state. Otherwise the difference is lost. Whatever comes clear of the slab is taken out of the cell, and its energy is corrected for the rest of its way by calculating it and the slab apart. The run ends 60 fs after the last atom had 1 eV or was on its way out, or at a limit of time or steps. It goes on for up to 510 fs after the hardest collision while a halogen, or a projectile heavier than He, is driven in and most of the energy is potential, since it may then rebound. If a bond has changed, an atom other than H is over 2 Å from its place, or the slab has gained or lost an atom, it's then relaxed with its back held, which is a sudden quench. But this flight was stopped early, at 163 fs, and wasn't relaxed, so its greatest and closest values are those up to then. Any fall to another spin state that VASP made by itself, between trials, counts in the total's error.", "surface": "The slab was cut from a glass that the learned potential PET-MAD-S 1.6 quenched from the melt, and that r²SCAN+rVV10 relaxed to zero stress. Its lower part is held, and the cut bonds there are capped with H or OH. That potential chose which silanols to condense, and annealed the top, and r²SCAN+rVV10 then chose among several forms. F took the place of every silanol's OH, and one Si bears two. This is one patch of 1.5 nm² of one glass, whose sites differ from each other and from other patches'. It has strained small rings, and hollows about 5 Å deep. Its highest filled level lies at its back. All that, and any count in its name, describes the surface as it was first made. A further search with nothing added, on learned potentials and then in DFT, found a rearranged form, which is the start here. Its energy against the first, in eV a cell, is -1.61 in r²SCAN+rVV10, -1.81 in RPBE and -1.60 in rev-vdW-DF2. Back bonds broken: 3 Si–O. New ones: 3 Si–O. A real surface needn't have this form. For this impact it was repeated sideways, to 2 times the area. The cell is Si₅₈O₁₀₈F₁₂H₁₂, over 290 Å², and 10.7 Å thick. Here only 38 atoms count as its back, and the rest are free.", "known_errors": "This is one trajectory, and no yield or mean. The first collision changes smoothly with the aim and the energy, but what leaves and what damage stays can change wholly with a shift of a few tenths of an Å, as a real surface's vibrations would bring. The surface is undamaged, where one under a plasma is soon disordered. The electrons stay in their ground state, so an ion's neutralisation energy and any heating of the electrons are left out. Along the part of its path that lies no more than 1 Å outside the slab, Lindhard and Scharff's formula puts the projectile's loss to them at 2.0 eV (8% of its energy), which is only a rough guide for so slow an atom, and ignores the slab's gap, which should lessen it. The usual cells' sizes and frictions were tested with the learned potential NEP89 and a ZBL repulsion, on 780 impacts of Ar at 25 to 75 eV on 13 surfaces, against cells of about 800 to 1,500 atoms, which for the amorphous ones were wider but no deeper. The projectile's fate was the same in 97%, and the energy that it kept differed by a mean 0.4% of the impact's. Where either cell lost an atom off its top, both lost as many in about 70%. The counts of broken bonds differed by 28% of their mean. This sort of impact hasn't been checked against measurements.", "doubts": ["Some of these results are doubtful; see the notes after them."], "depths": "Depths count down from the host's top, which is the highest atom of its own elements in the slab at rest, outside any loose molecule, and are negative above that. Bonds are judged by distance.", "first_atoms_near_the_line_of_flight_in_r²SCAN": [{"atom": "F", "depth_Å": -0.84, "off_the_line_by_Å": 0.89, "bonded_to": "1 Si", "its_shortest_bond_Å": 1.57, "Bader_charge_e": -0.82}, {"atom": "Si", "depth_Å": 0.43, "off_the_line_by_Å": 0.1, "bonded_to": "3 O and 1 F", "its_shortest_bond_Å": 1.57, "Bader_charge_e": 3.24}, {"atom": "O", "depth_Å": 0.0, "off_the_line_by_Å": 1.64, "bonded_to": "2 Si", "its_shortest_bond_Å": 1.61, "Bader_charge_e": -1.61}, {"atom": "O", "depth_Å": 0.82, "off_the_line_by_Å": 1.48, "bonded_to": "2 Si", "its_shortest_bond_Å": 1.61, "Bader_charge_e": -1.61}], "outcome_in_r²SCAN": "The F hasn't left by the end, when it's 0.1 Å above the host's top, with 1.2 eV of kinetic energy. It's hardly moving along the normal. It's then within a bond's length of 1 Si and 1 O. Nothing leaves within 163 fs. The computing time ran out before the impact was over, so the slab wasn't relaxed.", "the_trajectory_in_r²SCAN": {"fs": 163, "steps": 158, "the_projectile's_greatest_depth_Å": -0.07, "its_closest_approaches_Å": {"F": 1.28, "O": 1.5, "Si": 1.38}, "greatest_kinetic_energy_of_one_of_the_slab's_atoms_eV": {"O": {"in_the_trajectory": 2.26, "from_a_head-on_collision_of_two_free_atoms": 24.82}, "Si": {"in_the_trajectory": 1.32, "from_a_head-on_collision_of_two_free_atoms": 24.07}, "F": {"in_the_trajectory": 9.87, "from_a_head-on_collision_of_two_free_atoms": 25.0}}, "where_the_energy_is_at_the_end_eV": {"the_motion_of_all_that_left": 0.0, "the_motion_of_all_that_stayed": 11.02, "potential_energy": 12.73, "taken_up_by_friction": 1.02, "lost_by_the_total's_error": 0.22}, "some_steps": {"columns": ["fs", "the projectile's depth, Å", "its kinetic energy, eV", "its nearest atom, Å", "the slab's kinetic energy, eV", "the potential energy, eV"], "rows": [[0.6, -3.55, 25.02, "F 2.85", 0.0, -0.03], [4.5, -2.92, 25.05, "F 2.26", 0.0, -0.07], [8.5, -2.3, 24.39, "F 1.70", 0.01, 0.57], [12.7, -1.67, 17.7, "F 1.30", 1.15, 6.16], [13.3, -1.59, 16.24, "F 1.28", 1.98, 6.81], [17.8, -1.11, 13.15, "Si 1.59", 9.0, 2.8], [23.7, -0.69, 8.1, "Si 1.40", 11.13, 5.78], [31.5, -0.53, 7.63, "O 1.87", 11.1, 6.25], [61.7, -0.42, 6.51, "F 3.22", 7.03, 11.42], [93.5, -0.27, 5.42, "F 1.86", 7.12, 12.29], [127.2, -0.18, 5.58, "F 2.73", 8.02, 10.82], [162.1, -0.08, 1.89, "O 1.50", 8.88, 13.03]]}}, "the_hardest_collision": {"about": "The step with the greatest force on the projectile, before anything had left. Its potential energy counts from the slab at rest and the projectile far away, and is a single point in each method on r²SCAN's structures.", "fs": 13.3, "depth_Å": -1.59, "nearest_atom": "F", "distance_Å": 1.28, "r²SCAN_force_eV_per_Å": 33.1, "the_projectile's_kinetic_energy_eV": 16.24, "potential_energy_eV": {"r²SCAN": 6.81, "r²SCAN+rVV10": 6.75, "PBEsol": 6.11, "RPBE": 6.98}, "the_methods'_spread": "0.87 eV, which is 3% of the impact's energy"}, "starting_structure": {"about": "36 atoms at and beneath the first contact, relaxed in r²SCAN. All places are in Cartesian Å, with x and y from the aim, and z from the host's top. The line of flight crosses x = y = 0 at z = -0.43.", "cell": [[11.864, 12.041, 0.0], [-12.232, 12.041, 0.0], [0.0, 0.0, 24.7]], "r²SCAN_gap_on_these_k-points_eV": 6.52, "atoms": ["F 0.50 -0.74 0.84", "F -3.69 2.02 0.21", "O -1.56 0.50 0.00", "Si -0.09 -0.03 -0.43", "F 3.45 0.91 -0.51", "Si -2.84 1.12 -0.76", "O 0.88 1.19 -0.82", "O 2.52 3.25 -1.22", "O -3.81 -0.07 -1.27", "Si 2.33 1.65 -1.35", "F -3.66 -2.64 -1.39", "O -0.21 -1.11 -1.64", "O -2.27 1.99 -1.99", "O -3.66 4.17 -2.00", "Si -3.74 -1.34 -2.26", "Si 2.75 4.45 -2.29", "O 1.31 5.00 -2.78", "Si -2.58 3.32 -2.86", "O 2.48 1.29 -2.91", "Si -0.78 -1.40 -3.13", "O -1.18 4.07 -3.13", "O -5.10 -1.45 -3.13", "O -2.39 -1.25 -3.16", "O 4.81 0.17 -3.39", "O -0.34 -2.90 -3.55", "O 3.59 3.91 -3.60", "Si 0.00 5.01 -3.73", "Si 3.38 0.58 -4.04", "O -0.12 -0.36 -4.19", "O -3.24 2.88 -4.27", "O -4.75 0.74 -4.32", "Si -0.84 -4.14 -4.48", "O 2.50 -0.69 -4.56", "Si 1.06 -0.43 -5.29", "O 1.18 0.94 -6.14", "O 0.75 -1.59 -6.35"]}, "notes_on_the_results": {"doubts": ["The run reached its limit of computing time at 163 fs, while an atom was still fast or loose or might rebound, so more might yet have happened.", "The projectile was then at its deepest yet, so its greatest depth, its hardest collision and the fastest recoil are only those so far."]}, "run_times": ["r²SCAN relaxation in VASP, 2 runs (190 atoms): 3,731 to 4,796 s each on 32 vCPUs (AMD EPYC, Intel Xeon).", "single points of a free atom or molecule in VASP, in several spin states (r²SCAN) (1 atoms): 80 s on 16 vCPUs (AMD EPYC).", "a leg of a r²SCAN trajectory in VASP, 13 runs (191 atoms): 7,408 to 28,381 s each on 32 vCPUs (AMD EPYC, Intel Xeon).", "single points in VASP (r²SCAN, r²SCAN+rVV10, PBEsol, RPBE), 2 runs (190 to 191 atoms): 1,447 to 1,558 s each on 32 vCPUs (AMD EPYC, Intel Xeon).", "single points of a free atom or molecule in VASP, in several spin states (r²SCAN, r²SCAN+rVV10, PBEsol, RPBE) (1 atoms): 267 s on 16 vCPUs (AMD EPYC).", "r²SCAN single point in VASP, with Bader's charges by critic2 (190 atoms): 680 s on 32 vCPUs (AMD EPYC)."]}